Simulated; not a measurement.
{"material": "amorphous As₂₉In₁₇Se₅₄", "family": "selector and phase-change alloys", "design": {"base": "Se", "second": "As", "second_percent": 29, "third": "In", "third_percent": 17, "fourth": null, "fourth_percent": 0}, "nominal_atomic_percent": {"As": 29.0, "In": 17.0, "Se": 54.0}, "method": "One cell of this glass, which learned potentials quenched from the melt and DFT then relaxed. One cell's values scatter about the glass's. The melts were cooled under a load, which was chosen to bring six trial glasses near their measured densities. So fast a quench leaves more disorder than a real glass has, and the composition may really crystallise or unmix. VASP then calculated the cells in r²SCAN+rVV10 at one k-point, without spin. A cell counts as relaxed if no force is over 0.15 eV/Å. A learned potential proposes how the ions follow a strain or a field, and directions in which it slides are pinned. That can leave one cell's modulus a fifth too high. The moduli are Voigt's averages, an upper bound. Neighbours are counted within 0.4 Å of the sum of their covalent radii but not across four-membered rings, and their means are over the atoms. The mean bond length averages each kind of bond's median. The formation energy is from the elements' crystals and molecules, whose runs had their own cutoff and k-meshes, with no correction. The electrons' responses are plain r²SCAN's. The spectrum is of independent electrons on a finer mesh, with the empty bands raised by HSE06's shift. Tauc's line is fitted where α is 100,000 to 400,000 per cm. The index is at 1550 nm, from that spectrum alone. The index leaves out the defects' absorption, below the Tauc gap or under 0.25 eV in r²SCAN. A nearly gapless cell's index can be a fifth from the others'.", "check_against_measurements": {"summary": "Against measurements on chalcogenide films and glasses, this method's mean error, and its root-mean-square error in a change, were: density 3% low and 4% (32 cases, and 1 with no value); Young's modulus 14% low and 20% (32 cases); index 7% high and 11% (18 cases); dielectric constant κ 4% high and 24% (8 cases, and 2 with no value); Tauc gap 22% low and 29% (27 cases). Over amorphous materials of all sorts, they were 1% high and 2% for 50 bond lengths, and 1% high and 13% for 53 coordination numbers. Between like materials the Tauc gap did no better than predicting no change. There were too few cases to judge dielectric constant κ. No formation energy or thermal conductivity was compared.", "properties": {"density": {"bar": "met", "least_change_taken_as_resolved": "10%"}, "Young's modulus": {"bar": "missed, with an error in a change of 20%, against a bar of 13% and 44% for predicting no change", "least_change_taken_as_resolved": "22%"}, "refractive index": {"bar": "missed, with an error in a change of 11%, against a bar of 3.5% and 22% for predicting no change", "least_change_taken_as_resolved": "13%"}, "mean bond length": {"bar": "missed, with an error in a change of 2.7% among films, against a bar of 2% and 22% for predicting no change", "least_change_taken_as_resolved": "4%"}, "mean coordination number": {"bar": "missed, with an error in a change of 13% (15% among films), against a bar of 10% and 69% for predicting no change", "least_change_taken_as_resolved": "17%"}}, "failed": {"Tauc gap, between like materials": "an error in a change of 29%, against a bar of 9% and 24% for predicting no change"}}, "atoms_in_the_cell": {"As": 29, "In": 17, "Se": 54}, "density_g_per_cm3": 4.968, "youngs_modulus_gpa": 23.82, "mean_coordination": 3.18, "mean_bond_length_angstrom": 2.606, "formation_energy_ev_per_atom": -0.256, "static_dielectric_constant": 16.837, "refractive_index": 3.014, "tauc_gap_ev": 1.401, "bulk_modulus_gpa": 19.895, "shear_modulus_gpa": 9.158, "electronic_dielectric_constant": 8.889, "hse06_gap_between_levels_at_gamma_ev": 1.409, "failures": [], "structure_from_the_learned_potential": {"cubic_cell_side_angstrom": 14.03, "positions_angstrom": {"As": [[4.718, 1.547, 9.413], [0.434, 5.444, 12.252], [5.473, 5.208, 0.504], [6.061, 9.208, 3.316], [1.472, 7.422, 7.264], [0.077, 10.081, 3.596], [3.312, 4.03, 0.875], [3.749, 11.792, 4.636], [9.386, 8.254, 7.207], [12.296, 13.743, 1.098], [6.675, 9.396, 13.672], [7.838, 8.061, 4.684], [4.421, 7.376, 14.025], [2.291, 6.3, 0.695], [10.579, 5.457, 8.969], [14.015, 5.807, 8.41], [10.592, 0.05, 7.829], [13.737, 7.661, 11.382], [8.571, 6.096, 3.312], [8.794, 4.58, 10.553], [0.61, 4.118, 6.607], [8.622, 5.848, 7.412], [8.9, 0.869, 0.247], [1.057, 13.474, 10.431], [12.34, 3.28, 6.818], [13.869, 12.552, 4.074], [2.057, 11.122, 7.887], [5.36, 5.854, 2.866], [12.341, 2.55, 13.932]], "In": [[3.811, 1.604, 5.895], [3.106, 8.609, 10.431], [8.336, 8.117, 10.698], [12.663, 4.155, 3.174], [6.788, 2.126, 3.079], [7.29, 1.285, 6.72], [4.859, 12.068, 0.997], [5.496, 1.595, 13.23], [11.04, 6.094, 13.975], [1.798, 0.852, 13.702], [11.591, 13.789, 11.48], [0.688, 0.497, 6.782], [9.96, 0.802, 4.309], [8.138, 0.728, 10.54], [11.705, 7.734, 3.166], [13.434, 10.72, 13.279], [5.206, 9.04, 7.238]], "Se": [[4.151, 0.512, 1.237], [0.233, 5.537, 4.747], [12.439, 9.25, 5.095], [12.649, 9.928, 1.688], [1.445, 8.894, 12.573], [2.907, 13.222, 11.859], [0.734, 9.194, 8.728], [13.894, 1.169, 11.676], [8.514, 10.122, 12.312], [3.6, 6.953, 8.289], [6.29, 2.724, 10.948], [9.075, 13.143, 6.186], [5.257, 3.072, 7.574], [8.51, 2.951, 4.854], [6.045, 10.876, 5.067], [5.994, 7.013, 5.764], [3.113, 6.807, 2.907], [10.688, 7.834, 9.397], [1.6, 1.713, 4.666], [12.289, 4.438, 12.129], [12.359, 1.914, 4.762], [13.349, 12.332, 6.385], [3.232, 10.759, 2.574], [3.131, 3.037, 12.709], [3.033, 13.832, 7.688], [7.156, 6.035, 9.342], [4.167, 10.7, 9.153], [6.256, 13.781, 8.878], [0.466, 12.77, 0.824], [10.707, 3.507, 1.415], [8.721, 6.008, 12.489], [7.709, 9.562, 8.332], [0.288, 2.76, 1.222], [9.423, 7.656, 1.651], [11.83, 8.441, 12.587], [4.912, 10.79, 12.803], [9.308, 2.091, 8.302], [4.89, 7.134, 11.675], [7.199, 10.746, 1.717], [10.584, 5.779, 4.634], [7.322, 13.555, 13.0], [10.997, 12.357, 13.669], [1.401, 4.876, 10.125], [5.722, 0.297, 4.764], [4.811, 3.716, 3.751], [13.153, 6.285, 1.55], [9.873, 12.703, 9.709], [8.267, 13.887, 2.453], [13.419, 11.697, 10.798], [11.578, 12.714, 3.201], [13.24, 1.838, 8.489], [2.611, 9.984, 5.824], [7.455, 2.87, 0.537], [10.095, 1.973, 11.814]]}}, "structure_relaxed_by_dft": {"cubic_cell_side_angstrom": 14.102, "positions_angstrom": {"As": [[4.821, 1.542, 9.456], [0.494, 5.431, 12.282], [5.552, 5.268, 0.441], [6.031, 9.216, 3.349], [1.529, 7.473, 7.327], [0.018, 10.126, 3.588], [3.417, 4.035, 0.771], [3.728, 11.838, 4.68], [9.366, 8.344, 7.473], [12.403, 13.85, 1.091], [6.7, 9.452, 13.797], [7.887, 8.116, 4.66], [4.459, 7.455, 14.083], [2.324, 6.278, 0.578], [10.686, 5.572, 9.076], [0.005, 5.858, 8.489], [10.678, 0.134, 7.807], [13.874, 7.707, 11.474], [8.566, 6.144, 3.243], [8.912, 4.517, 10.588], [0.609, 4.159, 6.688], [8.728, 5.865, 7.474], [8.943, 0.865, 0.249], [1.102, 13.486, 10.517], [12.387, 3.337, 6.892], [13.983, 12.629, 4.069], [2.004, 11.225, 7.936], [5.362, 5.827, 2.845], [12.496, 2.565, 13.979]], "In": [[3.835, 1.63, 5.9], [3.19, 8.807, 10.525], [8.014, 8.029, 10.92], [12.601, 4.262, 3.292], [6.697, 2.054, 3.07], [7.341, 1.312, 6.715], [4.815, 12.1, 1.038], [5.546, 1.544, 13.264], [11.111, 6.083, 14.052], [1.82, 0.893, 13.823], [11.674, 13.881, 11.53], [0.697, 0.541, 6.821], [9.967, 0.898, 4.278], [8.235, 0.725, 10.57], [11.736, 7.795, 3.127], [13.526, 10.779, 13.373], [5.182, 9.02, 7.249]], "Se": [[4.199, 0.502, 1.27], [0.239, 5.563, 4.808], [12.352, 9.404, 5.037], [12.649, 10.02, 1.667], [1.542, 8.924, 12.682], [2.941, 13.308, 11.974], [0.759, 9.217, 8.796], [13.995, 1.118, 11.728], [8.571, 10.085, 12.462], [3.629, 7.039, 8.422], [6.404, 2.719, 10.991], [9.126, 13.284, 6.165], [5.315, 3.075, 7.603], [8.435, 3.003, 4.823], [6.009, 10.864, 5.153], [6.11, 6.983, 5.792], [3.153, 6.904, 2.76], [10.541, 7.958, 9.627], [1.594, 1.765, 4.696], [12.396, 4.465, 12.196], [12.382, 1.976, 4.82], [13.452, 12.425, 6.4], [3.224, 10.747, 2.63], [3.211, 2.978, 12.696], [3.053, 13.931, 7.723], [7.196, 5.859, 9.361], [4.173, 10.843, 9.121], [6.345, 13.849, 8.884], [0.496, 12.854, 0.848], [10.815, 3.477, 1.379], [8.745, 5.886, 12.562], [7.578, 9.522, 8.545], [0.37, 2.803, 1.183], [9.469, 7.675, 1.577], [11.914, 8.381, 12.631], [4.953, 10.874, 12.884], [9.369, 2.148, 8.333], [5.106, 7.343, 11.7], [7.165, 10.809, 1.775], [10.57, 5.841, 4.604], [7.385, 13.61, 13.007], [11.103, 12.439, 13.73], [1.458, 4.895, 10.152], [5.729, 0.239, 4.802], [4.701, 3.701, 3.706], [13.231, 6.292, 1.597], [10.024, 12.813, 9.692], [8.33, 13.918, 2.447], [13.555, 11.687, 10.866], [11.694, 12.871, 3.232], [13.272, 1.862, 8.546], [2.514, 10.066, 5.875], [7.447, 2.843, 0.573], [10.181, 1.964, 11.902]]}}, "run_times": ["melt and quench on a learned NEP in LAMMPS, and an anneal on PET-MAD-S 1.6, 6 runs (100 atoms): 1,043 to 1,304 s each on 4 vCPUs (AMD EPYC).", "r²SCAN+rVV10 relaxation in VASP, 6 runs (100 atoms): 323 to 2,060 s each on 16 vCPUs (AMD EPYC, Intel Xeon).", "r²SCAN response to a field in VASP, 3 runs (100 atoms): 1,133 to 4,240 s each on 16 vCPUs (AMD EPYC, Intel Xeon).", "r²SCAN+rVV10 force constants in VASP, 3 runs (100 atoms): 415 to 571 s each on 16 vCPUs (AMD EPYC, Intel Xeon).", "r²SCAN+rVV10 elastic constants in VASP, 6 runs (100 atoms): 653 to 1,038 s each on 16 vCPUs (AMD EPYC, Intel Xeon).", "HSE06 levels in VASP, 4 runs (100 atoms): 228 to 332 s each on 16 vCPUs (AMD EPYC, Intel Xeon).", "r²SCAN optical spectrum in VASP, 4 runs (100 atoms): 419 to 739 s each on 16 vCPUs (AMD EPYC, Intel Xeon).", "r²SCAN response to a field in VASP, with no result: 83 s on 16 vCPUs (Intel Xeon)."]}